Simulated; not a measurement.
{"formula": "LiLa2ReO6", "space_group": "P2_1/c", "property": "lattice thermal conductivity", "of": {"temperature_K": 300}, "method": {"name": "the phonons' Boltzmann equation with three-phonon, four-phonon and isotope scattering but none by spins, and wave-like tunnelling between branches, on forces from r²SCAN", "program": "The DFT code, phono3py 4.13 and FourPhonon 1.3, with our own scripts for the force constants", "known_error": "Our test against measurement left out runs that failed such a check."}, "notes": ["The crystal is taken as perfectly ordered, and any mixing of its elements on one kind of site, as in a solid solution, would usually lower the conductivity, and greatly if their masses differ widely.", "Wavevectors q are in the reciprocal axes of the conventional cell.", "The values leave out spin–orbit coupling.", "The remaining notes are on the crystal's structure and ground state.", "The magnetic orders were compared without spin–orbit coupling, which is strong on Re, and can change which is lowest.", "r²SCAN can choose the wrong magnetic order, or give one to a crystal that really has none."], "caution": "Some of these results are doubtful; see the notes after them.", "structure": {"cell": {"a": 5.603, "b": 5.715, "c": 9.555, "beta": 125.19}, "sites": [["Li", "2a", 0, 0, 0], ["La", "4e", 0.2337, 0.0508, 0.747], ["Re", "2d", 0.5, 0, 0.5], ["O", "4e", 0.1653, 0.1995, 0.4541], ["O", "4e", 0.2637, 0.7224, 0.4551], ["O", "4e", 0.3449, 0.0192, 0.259]], "relaxed_in": "r²SCAN", "starting_structure": "a calculated one from the Materials Project"}, "values": {"conductivity_W_per_m_K": null}, "ground_state": {"method": "r²SCAN", "program": "dft", "energy_above_hull_meV_per_atom": 35, "magnetic_order": "antiferromagnetic"}, "notes_on_the_results": {"notes": ["The conductivity isn't settled, since the fitted force constants miss the cubic forces by 37.0%, where the limit is 25%. That is a failure of the fit, which in a magnet or a metal can come of the electrons changing their state as the atoms move.", "The solution itself came to 2.49 W/(m K), as a mean over directions. That and the figures below may be far off, and count as no values. The force constants were fitted to the forces in 34 randomly displaced supercells, with Born charges found by perturbation theory with PBEsol+U, on the crystal as relaxed in that, with a U of 2.5 eV on Re.", "By direction, the solution came to 2.74 W/(m K) along a, 1.65 along b and 2.86 along c, and its principal values are 1.65, 2.71 and 3.10. The lowest lies along b.", "The forces are those of the antiferromagnetic state that was calculated, at 0 K. Its spins then have less symmetry than the crystal, so the fit averages the force constants over their domains, and misses the harmonic forces by 1.8%. Heat that the spins carry is left out, and so is their scattering of phonons. That scattering would lower the lattice's part, above all where the spins are disordered. In our test at 300 K, MnF₂, MnO and MnTe, and NiO and Fe₂O₃ with a U, came out at 0.7 to 1.4 times their measured conductivities, but Cr₂O₃ at 3.4 times.", "The heat capacity is 2.70 MJ/(m³ K). In displacements as large as classical thermal motion's, the cubic forces are 18% of the harmonic ones. The strongest bonds set that figure, which says little of a loosely held atom. Over all the modes, most of which carry little heat, the phonons' widths are on average 3.8% of their frequencies. Four-phonon collisions make 6% of the scattering of those that carry the heat.", "Half of the heat is carried by phonons below 49 cm⁻¹, and nine tenths below 155, in a spectrum that reaches 717. Half is carried by free paths of over 21 nm, in modes that hold 0.67% of the heat capacity. Half is carried by phonons that are faster than 2.4 km/s, and half by those that live longer than 7.1 ps. These medians follow whichever modes still carry the heat, so more scattering can raise them.", "By frequency, in steps of 50 cm⁻¹ from zero, the shares of the heat are 51, 31, 8, 1, 1, 1, 1 and 1%, with 5% above 400. By branch, counted from the lowest at each wavevector, the first 6 carry 20, 24, 24, 4, 4 and 2%, and the other 54 together 21%.", "These are the 8 modes with the largest shares of the heat on this mesh of 315 wavevectors, each with its number of equivalent wavevectors, its frequency, speed and lifetime, and their joint share: branch 3 at q = (1/9, 0, 0), ×2, 40 cm⁻¹, 4.7 km/s, 24 ps, 4.8%; branch 3 at q = (0, 0, 1/5), ×2, 44 cm⁻¹, 4.9 km/s, 16 ps, 3.5%; branch 3 at q = (1/9, 0, −1/5), ×2, 35 cm⁻¹, 4.7 km/s, 17 ps, 3.2%; branch 2 at q = (0, 0, 1/5), ×2, 26 cm⁻¹, 2.8 km/s, 36 ps, 2.6%; branch 1 at q = (1/9, 0, 0), ×2, 19 cm⁻¹, 2.6 km/s, 42 ps, 2.6%; branch 3 at q = (0, 1/7, 1/5), ×4, 57 cm⁻¹, 4.2 km/s, 7.3 ps, 2.1%; branch 1 at q = (0, 0, 1/5), ×2, 23 cm⁻¹, 2.7 km/s, 29 ps, 2.0%; branch 3 at q = (1/9, 1/7, −1/5), ×4, 51 cm⁻¹, 4.1 km/s, 7.2 ps, 2.0%. The modes nearest Γ also stand for the longer waves that the mesh misses, so their shares, and those of the lowest frequencies, depend on the mesh.", "It would be 5% higher without four-phonon scattering, the same with one isotope of each element, and the same by relaxation times, which treat every collision as resisting the flow. Tunnelling between modes gives 17% of it, or 0.42 W/(m K), which is left out of the shares of the heat above. Our own correction for the longest sound waves, which phono3py's mesh samples poorly, gives 14% of the conductivity. In grains of 100 nm, whose walls scatter every phonon, it is 2.00 W/(m K), or 80% as much. That includes 0.42 W/(m K) of tunnelling, which was calculated again with the walls' scattering added to the modes' widths. Of the heat in those grains, tunnelling aside, half is carried below 57 cm⁻¹ and nine tenths below 280, and the lowest three branches carry 60%. With tunnelling, the conductivity within such a grain is 2.19 W/(m K) along a, 1.46 along b and 2.24 along c. Tunnelling isn't calculated again for the mean values without four-phonon scattering and with one isotope of each element, but is held at 0.42 W/(m K).", "By the fitted force constants, the lowest optical mode at Γ is 68 cm⁻¹, with 64% of its kinetic energy on La and 25% on Re; and the lowest mode of the waves that double the cell, at q = (0, 0, 1/2), is 51 cm⁻¹, with 54% of its kinetic energy on La, 32% on Re and 14% on O. A mode can be low because its atoms are heavy, so these shares needn't show which atom is held most loosely.", "A separate calculation of its harmonic spectrum, by frozen waves, found no imaginary mode at its own wavevectors.", "The remaining notes are on the crystal's structure and ground state.", "Without a U, the gap in r²SCAN of a compound with moments on an open d shell can be several times too narrow."]}, "run_times": {"this_property": ["Drawing of randomly displaced supercells: 3 s on 4 vCPUs (AMD EPYC).", "r²SCAN single point, 39 runs (spin-polarised): from 4.3 min (120 atoms, 18 k-points) to 29 min (200 atoms, 18 k-points) on 16 vCPUs (AMD EPYC), summing to 7.3 h.", "r²SCAN single point, with its SCF unconverged, 2 runs (200 atoms, 12 k-points, spin-polarised): 74 min to 2.5 h each on 32 vCPUs (AMD EPYC).", "r²SCAN single point, out of memory (200 atoms, 12 k-points, spin-polarised): 3 s on 32 vCPUs (AMD EPYC).", "PBEsol+U single point, 4 runs (40 atoms, spin-polarised): from 13 s (16 k-points) to 52 s (96 k-points) on 16 vCPUs (AMD EPYC), summing to 2.3 min.", "PBEsol+U search for the lowest filling of the orbitals (40 atoms, 8 k-points, spin-polarised, light settings): 6.7 min on 4 vCPUs (AMD EPYC).", "PBEsol+U relaxation (40 atoms, 36 k-points, spin-polarised, 8 steps): 51 s on 16 vCPUs (AMD EPYC).", "PBEsol+U single point with band energies, 2 runs (40 atoms, 90 k-points, spin-polarised): 75 s (bands at 36 k-points) and 2.2 min (bands at 176 k-points) on 16 vCPUs (AMD EPYC).", "PBEsol+U DFPT permittivity and Born charges with their ground state (40 atoms, 90 k-points, further k-points of its own for the field's response, spin-polarised): 6.1 min on 16 vCPUs (AMD EPYC).", "phono3py and FourPhonon, phonon Boltzmann transport with three-phonon scattering and randomly sampled four-phonon processes, after a fit of force constants to given forces (20 atoms, 315 three-phonon q-points): 9.8 min on 16 vCPUs (Intel Xeon).", "Together these used 243 vCPU-hours."]}}